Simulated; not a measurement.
{"formula": "K4Er3TmTe8", "space_group": "R-3m", "property": "refractive index and optical absorption", "method": {"name": "r²SCAN+rVV10 by independent particles, moved to HSE06's gap, without excitons, local fields, phonons or spin–orbit coupling", "program": "our DFT code", "known_error": "We have no test with 4f electrons held in the core, and in our tests on 54 other crystals with direct gaps over 1.2 eV, it missed the refractive index measured below the gap by 3% on average."}, "notes": ["If p, d or f levels of Te form a band edge, spin–orbit coupling mixes them, which can brighten a weak or forbidden transition, though not one that parity forbids. The 4f electrons of Er and Tm are held in the core, so every transition from or to them is missing, and the real crystal can absorb light below these onsets.", "Spin–orbit coupling, which is left out, narrows the band gap by an estimated 0.31 eV, and may move the onsets by as much. A solar cell's efficiency could be far from this one.", "The onsets share the error of HSE06's gap. In our tests on six semiconductors with 4f electrons in the core, HSE06's gap was narrower than the measured one, mostly an edge of absorption, by 0.35 eV on average and by up to 0.6.", "The remaining notes are on the crystal's structure and ground state.", "Er and Tm are calculated as trivalent, with their 4f electrons held in the core, so those moments and levels are left out. Their PAW files are pslibrary's, regenerated with an added f projector that was set by agreement with VASP.", "Tm's empty 4f level may really lie below the conduction band, and narrow the gap.", "The gap in r²SCAN+rVV10 is typically 20 to 30% too narrow, by our tests.", "With spin–orbit coupling a gap in r²SCAN+rVV10 is usually too narrow, so it needn't be nearer the real one than the gap without.", "The ground state's values with spin–orbit coupling are our DFT code's without it, plus the changes that VASP finds in r²SCAN, since our DFT code can't add it with our PAW files that hold 4f electrons in the core."], "caution": "The crystal's structure or ground state is in some doubt; see the notes after the results.", "values": {"refractive_index_at_long_wavelengths": 2.49, "electronic_permittivity": 6.22, "refractive_index_at_589_nm": 2.77, "refractive_index_at_589_nm_by_polarisation": {"across c": 2.87, "along c": 2.57}, "birefringence_at_long_wavelengths": 0.167, "birefringence_at_589_nm": 0.295, "abbe_number": null, "onset_of_direct_absorption_at_1_per_μm_eV": 2.98, "onset_above_band_gap_eV": 1.03, "onset_of_direct_absorption_at_10_per_μm_eV": 3.02, "direct_absorption_at_589_nm_per_μm": 0, "efficiency_of_an_ideal_solar_cell_0.5_μm_thick_by_direct_absorption_percent": 3.1}, "structure": {"cell": {"a": 8.833, "c": 24.283}, "sites": [["K", "3a", 0, 0, 0], ["K", "9e", 0.5, 0, 0], ["Er", "9d", 0.5, 0, 0.5], ["Tm", "3b", 0, 0, 0.5], ["Te", "6c", 0, 0, 0.2365], ["Te", "18h", 0.1662, 0.8338, 0.5697]], "relaxed_in": "r²SCAN+rVV10", "starting_structure": "a calculated one from the Alexandria database"}, "ground_state": {"method": "r²SCAN+rVV10", "program": "our DFT code", "energy_above_hull_meV_per_atom": 0, "magnetic_order_without_4f_moments": "none"}, "notes_on_the_results": {"notes": ["Every transition is moved up by 0.36 eV, which makes the least direct gap 1.95 eV, as in HSE06. That is also its band gap. The calculated cell is nearly 4 copies of a smaller one, whose bands it folds together, so the least direct gap here may be an indirect gap of that smaller cell.", "The transition across r²SCAN+rVV10's least direct gap, at Γ in this cell's folded zone, is forbidden or nearly so: its Kane energy 2|p|²/m is under 0.01 eV. The first transition at that point whose mean Kane energy is 1 eV or more lies 1.07 eV higher.", "Direct absorption that is under 1 per μm, but can still matter in a thick piece, begins at the least direct gap of 1.95 eV.", "The polarisations' onsets lie close together: their spread, from where one reaches 1 per μm to where all do, is 0.05 eV.", "Up to 9 eV, the mean ε₂, smoothed by 0.1 eV, has peaks of 12 at 3.3 eV, 9.5 at 5.5 eV, 9.3 at 6.5 eV and 3.9 at 8.3 eV.", "The mean index rises by 0.3185 from 656 to 486 nm, for an Abbe number of 5.6, which doesn't count, since the crystal absorbs at or near those wavelengths.", "Sunlight (AM1.5G) offers 15.8 mA/cm² above the band gap of 1.95 eV, of which a film 500 nm thick on a mirror, with no reflection at its front, absorbs 2.1. With only the radiative loss of a perfect absorber with that gap, a film's efficiency would be 3.1%.", "The remaining notes are on the crystal's structure and ground state.", "The ground state's band edges weren't searched for again with spin–orbit coupling, so its gap with that may be too wide."]}, "run_times": {"this_property": ["Our DFT code, HSE06 single point with band energies (16 atoms, 25 k-points, bands at 2 k-points): 2.5 min on 16 vCPUs (Intel Xeon).", "Our DFT code, r²SCAN+rVV10 single point with independent-particle optics (16 atoms, 50 k-points, 218 bands, k·p interpolation between the k-points): 3.0 min on 4 vCPUs (Intel Xeon).", "Our DFT code, r²SCAN+rVV10 single point with independent-particle optics (16 atoms, 50 k-points, 1 k-point for the optics, 53 empty bands): 80 s on 4 vCPUs (Intel Xeon).", "Together these used 57 vCPU-minutes."]}}